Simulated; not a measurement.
{"formula": "InGa14Bi", "space_group": "Amm2", "property": "relaxed structure and formation energy", "method": {"name": "r²SCAN", "program": "dft", "known_error": "On alloys and other crystals with few anions or none in our tests, it missed measured formation enthalpies by 0.05 eV per atom and volumes by 1.5% on average. Its competing phases and elements may have used any of our builds. Put on one zero, their energies agreed within 0.13 meV per atom in nine of ten, but about one magnetic run in fifty ended in another state."}, "notes": ["DFT took every step of the relaxation. No distortion of lower symmetry was looked for, except any that an order of spins or orbitals brings, so the crystal may be unstable against one.", "The values with spin–orbit coupling rest on a further run, with no atom moved. All the others leave it out.", "The hull is built from a list of measured and predicted phases of these elements, in the same method. Most of those were relaxed by a learned potential and then loosely by DFT, which in a few left the potential's cell as it was.", "Without spin–orbit coupling, which lowers free atoms of Tl, Pb, Bi and Po, the cohesive energy is too high.", "The states at the Fermi level are averaged over about 0.1 eV.", "A label such as Ga1 counts that element's sites, in the structure's order.", "The formation energy is relative to tetragonal In, α-Ga and rhombohedral Bi.", "Our list of phases has no other structure of this formula, so none was compared."], "caution": "Some of these results are doubtful; see the notes after them.", "structure": {"cell": {"a": 7.625, "b": 7.761, "c": 10.935}, "sites": [["In", "2a", 0, 0, 0], ["Ga", "2b", 0.5, 0, 0.0714], ["Ga", "2b", 0.5, 0, 0.5866], ["Ga", "4c", 0.2995, 0, 0.7943], ["Ga", "4c", 0.3138, 0, 0.282], ["Ga", "4d", 0, 0.202, 0.7652], ["Ga", "4e", 0.5, 0.2523, 0.9062], ["Ga", "8f", 0.2512, 0.2466, 0.5987], ["Bi", "2a", 0, 0, 0.4345]], "relaxed_in": "r²SCAN", "before_relaxation": {"source": "a calculated one from the Alexandria database", "space_group": "Amm2", "cell": {"a": 8.151, "b": 8.018, "c": 10.107}, "sites": [["In", "2a", 0, 0, 0], ["Ga", "2b", 0.5, 0, 0.0063], ["Ga", "2b", 0.5, 0, 0.5159], ["Ga", "4c", 0.2403, 0, 0.7741], ["Ga", "4c", 0.2897, 0, 0.2729], ["Ga", "4d", 0, 0.2478, 0.7324], ["Ga", "4e", 0.5, 0.2245, 0.7869], ["Ga", "8f", 0.2761, 0.249, 0.5513], ["Bi", "2a", 0, 0, 0.4633]]}}, "values": {"formation_energy_eV_per_atom": 0.126, "energy_above_hull_meV_per_atom": 137, "cohesive_energy_eV_per_atom": 2.65, "band_gap_eV": 0.0, "states_at_fermi_level_per_eV_per_atom": 0.4, "unenhanced_sommerfeld_coefficient_mJ_per_K2_per_mol_of_atoms": 0.95, "density_g_per_cm3": 6.67, "volume_Å3_per_atom": 20.22, "magnetic_order": "none", "formation_energy_with_spin_orbit_eV_per_atom": 0.13, "band_gap_with_spin_orbit_eV": 0.0, "states_at_fermi_level_with_spin_orbit_per_eV_per_atom": 0.4, "dimensions_of_bonding": 3, "is_polar": true, "nearest_neighbours_Å": {"Ga–Ga": 2.66, "Ga–Bi": 2.92, "In–Ga": 2.95}, "neighbours": {"In": "8 Ga (4 at 2.95, 2 at 3.01 and 2 at 3.21 Å)", "Ga1 and Ga2": "8 Ga at 2.66 to 2.75 Å", "Ga3": "8 Ga at 2.74 to 3.06 Å and 1 In at 3.21 Å", "Ga4": "8 Ga (6 at 2.71 to 2.85 and 2 at 3.33 Å) and 1 Bi at 2.92 Å", "Ga5": "7 Ga (4 at 2.67 to 2.79 and 3 at 3.13 to 3.33 Å), 1 Bi at 2.96 Å and 1 In at 3.01 Å", "Ga6": "8 Ga at 2.66 to 2.83 Å", "Ga7": "6 Ga at 2.67 to 2.89 Å, 1 In at 2.95 Å and 1 Bi at 3.25 Å", "Bi": "8 Ga (2 at 2.92, 2 at 2.96 and 4 at 3.25 Å) [square antiprism]"}, "shortest_distances_of_other_pairs_Å": {"In–Bi": 3.95}, "lowest_mixture_of_other_formulas": [{"formula": "Ga", "share_of_atoms": 0.875}, {"formula": "InBi", "space_group": "F-43m", "share_of_atoms": 0.125, "formation_energy_eV_per_atom": -0.087, "structure_is_from": "the Materials Project"}], "energy_above_that_mixture_meV_per_atom": 137}, "notes_on_the_results": {"notes": ["The crystal's relaxation moved far from the starting structure.", "Started from a learned potential's guess instead, DFT relaxes the crystal into another form, which isn't clearly lower.", "The InBi in the mixture lies 63 meV per atom below a measured form, which is in space group P4/nmm (COD 9008957).", "No moments survive from a start with parallel spins."]}, "run_times": {"relaxation_and_ground_state": ["The learned potential PET-MAD, first guess at the structure, which DFT may not use (16 atoms): 10 s on 4 vCPUs (AMD EPYC).", "r²SCAN single point, 4 runs (16 atoms): from 32 s (128 k-points, light settings) to 34 s (32 k-points, spin-polarised) on 4 vCPUs (Intel Xeon), summing to 2.2 min.", "r²SCAN single point, 4 runs (16 atoms): from 11 s (300 k-points) to 54 s (128 k-points, spin-polarised, light settings) on 16 vCPUs, summing to 91 s.", "r²SCAN relaxation, 5 runs (16 atoms): from 18 s (128 k-points, 7 steps) to 46 s (300 k-points, 12 steps) on 16 vCPUs, summing to 2.6 min.", "r²SCAN single point with band energies (16 atoms, 144 k-points, bands at 140 k-points): 29 s on 16 vCPUs (AMD EPYC).", "r²SCAN single point with density of states (16 atoms, 64 k-points, 512-point k-mesh for the density of states): 18 s on 16 vCPUs (AMD EPYC).", "r²SCAN+SOC single point with density of states (16 atoms, 64 k-points, 512-point k-mesh for the density of states): 64 s on 16 vCPUs (AMD EPYC).", "Together these used 1.8 vCPU-hours."]}}